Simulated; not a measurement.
{"formula": "Li", "space_group": "Im-3m", "property": "sound speeds, the Debye temperature, and rough estimates of the thermal conductivity", "method": {"name": "Christoffel's equation for sound, starting from the crystal as relaxed in PBE", "program": "dft", "run_in": "PBE", "by_quantity": ["Debye temperature, longitudinal speed of sound, transverse speed of sound: PBE, from the elastic constants"], "in_general": "The elastic constants, from strained cells in the ground state's own method, give the speeds and the Debye temperature. Cahill's model gives the conductivity of a glass, and Slack's formula a rough one for the crystal, with no scattering calculated and the anharmonicity guessed from Poisson's ratio. In our test on 51 measured crystals, with r²SCAN's elastic constants, Slack's was typically off by a factor of 2.6, either way. The ground state's own program gives the stresses. Our own scripts fit the elastic constants to them, and apply the published formulas."}, "structure": {"cell": {"a": 3.435}, "sites": [["Li", "2a", 0, 0, 0]], "relaxed_in": "PBE", "starting_structure": "a measured one from the Crystallography Open Database"}, "values": {"longitudinal_sound_speed_of_a_polycrystal_in_km/s": 5.91, "shear_sound_speed_of_a_polycrystal_in_km/s": 2.81, "Debye_mean_of_the_sound_speeds_in_km/s": 2.79, "highest_sound_speed_in_any_direction_in_km/s": 7.13, "lowest_sound_speed_in_any_direction_in_km/s": 1.2, "acoustic_impedance_of_a_polycrystal_in_MRayl": 3.4, "Debye_temperature_from_the_elastic_constants_in_K": 305, "least_lattice_thermal_conductivity_at_300_K_by_Cahill's_model_in_W/(m_K)": 0.77, "lattice_thermal_conductivity_at_300_K_by_Slack's_formula_in_W/(m_K)": null}, "notes_on_the_results": {"notes": ["Sound, from the elastic constants by the DFT code's PBE: in a polycrystal 5.91 km/s lengthwise and 2.81 in shear, from a bulk modulus of 13.9 GPa, a shear modulus of 4.5 GPa and a density of 0.57 g/cm³. Its acoustic impedance is 3.4 MRayl.", "The three waves' speeds in km/s are 5.13, 4.46 and 4.46 along a. Over all directions they range from 1.20 to 7.13.", "Debye temperature: 305 K, from a mean speed of 2.79 km/s, which is over the single crystal's directions and weights the slowest waves most.", "Cahill's model gives 0.77 W/(m K) at 300 K for the conductivity that its lattice would have as a glass, which is roughly the least that it could have.", "In PBE it is a metal, whose electrons carry and scatter heat, so Slack's estimate is left out."]}, "run_times": {"this_calculation": ["PBE relaxation in a fixed cell for the elastic constants, 2 runs (1 atom, 27×27×27 k-mesh, 1 step): 4 s each on 4 vCPUs (AMD EPYC)."]}}